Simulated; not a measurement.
{"formula": "Sc2PdGa2", "space_group": "C2/m", "property": "Bader charges", "method": {"name": "r²SCAN, with Bader's analysis of the density", "program": "our DFT code", "known_error": "In our tests on over 100 crystals, our DFT code's and VASP's mean charges of an element differed by 0.01 e in the median, and by about 0.3 e at most, in perchlorates, where our DFT code's match a calculation with all the electrons."}, "notes": ["Sites are numbered by element in the order of the structure's list, and are given only where an element's atoms differ by 0.05 e or more.", "A Bader charge is not an oxidation state: in a salt it's usually smaller, and in an alloy it also counts how the atoms share the space.", "Our own script averages the atoms' charges, and gives any maximum of the density on a bond between two like atoms of a non-metal or metalloid to those atoms.", "Electrons between the atoms, as in an electride, count as an atom's unless the density has a maximum there."], "caution": "The crystal's structure or ground state is in some doubt; see the notes after the results.", "values": {"mean_charges_e": {"Sc": 1.57, "Pd": -1.4, "Ga": -0.87}, "charges_of_unlike_sites_e": {"Ga1": -0.36, "Ga2": -1.37}, "mean_basin_volumes_Å3": {"Sc": 12.2, "Pd": 23.6, "Ga": 22.4}}, "structure": {"cell": {"a": 10.16, "b": 4.152, "c": 9.826, "beta": 116.3}, "sites": [["Sc", "4i", 0.0048, 0, 0.3271], ["Sc", "4i", 0.1806, 0, 0.1109], ["Pd", "4i", 0.2794, 0, 0.6595], ["Ga", "4i", 0.3609, 0, 0.4405], ["Ga", "4i", 0.4676, 0, 0.1116]], "relaxed_in": "r²SCAN", "starting_structure": "a calculated one from the Alexandria database"}, "ground_state": {"method": "r²SCAN", "program": "our DFT code", "energy_above_hull_meV_per_atom": 21, "magnetic_order": "none"}, "notes_on_the_results": {"notes": ["The remaining notes are on the crystal's structure and ground state.", "Another structure of this formula, one from OQMD in space group P4/mbm, lies 8 meV per atom below the crystal."]}, "run_times": {"this_property": ["Our DFT code, r²SCAN single point with Bader charges (10 atoms, 540 k-points): 20 s on 16 vCPUs (AMD EPYC)."]}}